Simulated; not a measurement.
{"material": "amorphous Si₂₁Te₇₉", "family": "selector and phase-change alloys", "design": {"base": "Te", "second": "Si", "second_percent": 21, "third": null, "third_percent": 0, "fourth": null, "fourth_percent": 0}, "nominal_atomic_percent": {"Si": 21.0, "Te": 79.0}, "method": "One cell of this glass, which learned potentials quenched from the melt and DFT then relaxed. One cell's values scatter about the glass's. The melts were cooled under a load, which was chosen to bring six trial glasses near their measured densities. So fast a quench leaves more disorder than a real glass has, and the composition may really crystallise or unmix. VASP then calculated the cells in r²SCAN+rVV10 at one k-point, without spin. A cell counts as relaxed if no force is over 0.15 eV/Å. A learned potential proposes how the ions follow a strain or a field, and directions in which it slides are pinned. That can leave one cell's modulus a fifth too high. The moduli are Voigt's averages, an upper bound. Neighbours are counted within 0.4 Å of the sum of their covalent radii but not across four-membered rings, and their means are over the atoms. The mean bond length averages each kind of bond's median. The formation energy is from the elements' crystals and molecules, whose runs had their own cutoff and k-meshes, with no correction. The electrons' responses are plain r²SCAN's. The spectrum is of independent electrons on a finer mesh, with the empty bands raised by HSE06's shift. Tauc's line is fitted where α is 100,000 to 400,000 per cm. The index is at 1550 nm, from that spectrum alone. The index leaves out the defects' absorption, below the Tauc gap or under 0.25 eV in r²SCAN. A nearly gapless cell's index can be a fifth from the others'.", "check_against_measurements": {"summary": "Against measurements on chalcogenide films and glasses, this method's mean error, and its root-mean-square error in a change, were: density 3% low and 4% (32 cases, and 1 with no value); Young's modulus 14% low and 20% (32 cases); index 7% high and 11% (18 cases); dielectric constant κ 4% high and 24% (8 cases, and 2 with no value); Tauc gap 22% low and 29% (27 cases). Over amorphous materials of all sorts, they were 1% high and 2% for 50 bond lengths, and 1% high and 13% for 53 coordination numbers. Between like materials the Tauc gap did no better than predicting no change. There were too few cases to judge dielectric constant κ. No formation energy or thermal conductivity was compared.", "properties": {"density": {"bar": "met", "least_change_taken_as_resolved": "10%"}, "Young's modulus": {"bar": "missed, with an error in a change of 20%, against a bar of 13% and 44% for predicting no change", "least_change_taken_as_resolved": "22%"}, "refractive index": {"bar": "missed, with an error in a change of 11%, against a bar of 3.5% and 22% for predicting no change", "least_change_taken_as_resolved": "13%"}, "mean bond length": {"bar": "missed, with an error in a change of 2.7% among films, against a bar of 2% and 22% for predicting no change", "least_change_taken_as_resolved": "4%"}, "mean coordination number": {"bar": "missed, with an error in a change of 13% (15% among films), against a bar of 10% and 69% for predicting no change", "least_change_taken_as_resolved": "17%"}}, "failed": {"Tauc gap, between like materials": "an error in a change of 29%, against a bar of 9% and 24% for predicting no change"}}, "atoms_in_the_cell": {"Si": 21, "Te": 79}, "density_g_per_cm3": 4.876, "youngs_modulus_gpa": 16.229, "mean_coordination": 2.46, "mean_bond_length_angstrom": 2.624, "formation_energy_ev_per_atom": 0.048, "refractive_index": 3.51, "tauc_gap_ev": 1.004, "bulk_modulus_gpa": 13.239, "shear_modulus_gpa": 6.263, "hse06_gap_between_levels_at_gamma_ev": 0.319, "failures": ["It gave no response to a field. Its gap in r²SCAN is under 0.25 eV, which is too narrow for a finite field."], "structure_from_the_learned_potential": {"cubic_cell_side_angstrom": 15.176, "positions_angstrom": {"Si": [[6.231, 5.824, 10.208], [3.208, 9.381, 1.069], [11.719, 5.926, 4.244], [3.441, 10.998, 14.553], [6.945, 4.238, 6.909], [14.957, 3.685, 4.087], [12.137, 7.139, 13.413], [6.37, 12.963, 13.666], [7.874, 0.624, 11.729], [2.053, 9.097, 8.72], [2.345, 6.17, 10.06], [2.455, 11.901, 6.39], [0.341, 10.851, 3.573], [0.214, 1.403, 6.831], [9.471, 13.414, 1.329], [12.297, 4.249, 11.786], [10.251, 7.878, 1.374], [3.256, 5.526, 1.596], [0.482, 2.939, 10.612], [0.228, 11.529, 6.925], [12.768, 14.502, 0.103]], "Te": [[13.342, 12.03, 3.095], [6.968, 13.058, 0.959], [8.263, 13.316, 12.063], [3.267, 8.398, 10.855], [8.966, 7.584, 8.233], [11.513, 1.385, 14.716], [11.251, 12.504, 14.957], [1.905, 0.957, 11.269], [10.868, 5.175, 6.496], [6.497, 7.719, 2.631], [14.239, 6.13, 4.227], [6.898, 12.134, 8.846], [8.383, 9.355, 0.508], [4.328, 14.404, 13.242], [3.343, 7.253, 14.904], [9.525, 9.85, 13.144], [11.968, 13.546, 10.582], [9.892, 1.488, 10.487], [1.475, 10.571, 13.018], [6.7, 11.494, 6.135], [6.872, 0.071, 7.927], [14.328, 13.944, 13.305], [12.833, 5.929, 9.951], [9.762, 7.139, 12.468], [4.789, 9.913, 2.964], [1.146, 3.342, 8.212], [2.371, 12.353, 3.884], [0.923, 0.882, 13.846], [2.613, 6.495, 3.757], [6.648, 8.275, 9.766], [7.409, 1.697, 13.979], [3.318, 13.904, 7.667], [5.861, 13.714, 4.696], [9.912, 0.693, 1.831], [5.568, 10.57, 13.253], [0.46, 10.973, 9.374], [1.178, 4.981, 11.965], [12.329, 9.946, 8.357], [11.289, 4.271, 2.373], [5.432, 6.201, 6.402], [10.163, 13.547, 5.446], [9.787, 10.149, 7.362], [8.722, 3.873, 5.149], [12.453, 8.463, 0.336], [8.098, 4.458, 9.162], [9.231, 5.59, 1.122], [0.734, 9.194, 1.691], [13.142, 4.939, 14.037], [2.319, 3.251, 0.933], [5.497, 4.434, 1.207], [7.496, 7.655, 5.258], [14.588, 14.877, 8.478], [10.808, 8.27, 3.812], [3.645, 9.732, 6.868], [14.842, 9.468, 5.584], [9.553, 11.82, 3.335], [6.219, 5.592, 12.718], [11.87, 10.848, 10.958], [13.424, 2.256, 5.481], [3.431, 13.286, 0.439], [5.179, 3.01, 12.954], [2.242, 3.672, 4.751], [13.662, 7.989, 11.571], [9.897, 3.889, 12.349], [0.963, 6.913, 8.071], [4.274, 12.318, 9.746], [14.15, 14.635, 2.245], [8.191, 0.097, 4.4], [15.018, 11.592, 14.965], [13.824, 13.366, 6.248], [1.953, 0.725, 5.185], [5.796, 1.048, 10.342], [14.775, 2.887, 1.663], [4.2, 4.616, 9.302], [9.983, 14.268, 8.782], [13.289, 2.097, 10.951], [5.395, 2.24, 6.749], [5.733, 0.784, 2.447], [5.681, 3.229, 3.764]]}}, "structure_relaxed_by_dft": {"cubic_cell_side_angstrom": 15.374, "positions_angstrom": {"Si": [[6.35, 5.896, 10.345], [3.262, 9.509, 1.042], [11.904, 6.032, 4.297], [3.49, 11.133, 14.704], [7.069, 4.348, 7.024], [15.157, 3.792, 4.109], [12.344, 7.255, 13.514], [6.447, 13.201, 13.918], [7.98, 0.678, 11.932], [2.084, 9.145, 8.783], [2.416, 6.194, 10.152], [2.452, 11.972, 6.457], [0.345, 11.02, 3.55], [0.173, 1.443, 6.912], [9.542, 13.582, 1.378], [12.499, 4.33, 11.92], [10.541, 8.022, 1.32], [3.326, 5.541, 1.541], [0.515, 2.925, 10.772], [0.221, 11.619, 6.987], [12.806, 14.653, 0.059]], "Te": [[13.535, 12.208, 3.074], [7.068, 13.123, 1.02], [8.337, 13.551, 12.28], [3.272, 8.459, 10.936], [8.972, 7.734, 8.239], [11.534, 1.336, 14.873], [11.271, 12.66, 15.147], [1.872, 0.922, 11.535], [10.986, 5.331, 6.562], [6.626, 7.896, 2.527], [14.433, 6.233, 4.324], [6.879, 12.392, 9.112], [8.647, 9.475, 0.453], [4.41, 14.67, 13.556], [3.426, 7.349, 15.108], [9.764, 9.976, 13.246], [12.134, 13.59, 10.622], [9.989, 1.461, 10.605], [1.495, 10.761, 13.172], [6.822, 11.721, 6.391], [6.697, 0.108, 8.135], [14.436, 14.061, 13.495], [13.05, 6.011, 10.084], [9.964, 7.22, 12.58], [4.783, 9.929, 3.034], [1.231, 3.279, 8.369], [2.394, 12.461, 3.955], [0.85, 0.788, 14.077], [2.597, 6.459, 3.706], [6.703, 8.353, 9.871], [7.607, 1.791, 14.191], [3.265, 13.973, 7.795], [5.99, 14.012, 5.082], [10.005, 0.661, 1.867], [5.64, 10.807, 13.402], [0.395, 10.941, 9.412], [1.2, 5.033, 12.041], [12.459, 9.964, 8.457], [11.453, 4.338, 2.466], [5.515, 6.282, 6.414], [10.285, 13.704, 5.455], [9.914, 10.285, 7.521], [8.895, 3.905, 5.342], [12.712, 8.619, 0.226], [8.219, 4.537, 9.28], [9.56, 5.725, 1.022], [0.778, 9.341, 1.681], [13.331, 5.05, 14.182], [2.374, 3.228, 0.938], [5.726, 4.655, 1.351], [7.537, 7.754, 5.234], [14.552, 15.162, 8.523], [11.051, 8.378, 3.786], [3.66, 9.813, 6.929], [14.936, 9.648, 5.536], [9.639, 11.975, 3.389], [6.36, 5.694, 12.871], [12.069, 10.899, 11.088], [13.623, 2.39, 5.553], [3.446, 13.395, 0.441], [5.352, 3.12, 13.294], [2.235, 3.698, 4.812], [13.928, 8.06, 11.698], [10.085, 4.012, 12.409], [1.066, 6.927, 8.136], [4.193, 12.384, 9.88], [14.196, 14.792, 2.207], [8.317, 0.108, 4.44], [15.211, 11.732, 15.129], [13.996, 13.476, 6.408], [1.917, 0.725, 5.298], [5.858, 1.203, 10.622], [15.068, 3.096, 1.621], [4.321, 4.665, 9.443], [10.035, 14.42, 9.013], [13.526, 2.14, 11.203], [5.498, 2.335, 6.849], [5.809, 0.846, 2.608], [5.682, 3.294, 3.823]]}}, "run_times": ["melt and quench on a learned NEP in LAMMPS, and an anneal on PET-MAD-S 1.6, 6 runs (100 atoms): 992 to 1,423 s each on 4 vCPUs (AMD EPYC, Intel Xeon).", "r²SCAN+rVV10 relaxation in VASP, 6 runs (100 atoms): 396 to 2,559 s each on 16 vCPUs (AMD EPYC, Intel Xeon).", "r²SCAN response to a field in VASP, 2 runs (100 atoms): 2,568 to 2,966 s each on 16 vCPUs (AMD EPYC, Intel Xeon).", "r²SCAN+rVV10 force constants in VASP, 2 runs (100 atoms): 705 to 1,020 s each on 16 vCPUs (AMD EPYC, Intel Xeon).", "r²SCAN+rVV10 elastic constants in VASP, 6 runs (100 atoms): 931 to 1,253 s each on 16 vCPUs (AMD EPYC, Intel Xeon).", "HSE06 levels in VASP, 4 runs (100 atoms): 154 to 208 s each on 16 vCPUs (AMD EPYC).", "r²SCAN optical spectrum in VASP, 4 runs (100 atoms): 598 to 1,017 s each on 16 vCPUs (AMD EPYC, Intel Xeon).", "r²SCAN response to a field in VASP, with no result, 2 runs: 98 to 6,833 s each on 16 vCPUs (AMD EPYC)."]}